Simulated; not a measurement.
{"formula": "AgZn3InS5", "space_group": "P1", "property": "Seebeck coefficient against doping and temperature", "of": {"carriers": "holes"}, "method": {"name": "Boltzmann equation at a constant relaxation time, on r²SCAN's bands with spin–orbit coupling", "program": "The DFT code and BoltzTraP2 26.3.1", "known_error": "In our only tests with gaps over 1 eV in r²SCAN, on three oxides and TiCoSb, whose gaps reach 2.2 eV, it fell short of all 14 measured coefficients, typically by a third. Our checks add no k-points between the lines that a note describes, so a value can occasionally be off by several times what they show, above all where many bands cross near an edge, as in a supercell."}, "notes": ["Each mass is that of one parabolic band with as many holes and the same conductivity or Seebeck coefficient.", "The values without an axis are for grains of all orientations side by side. In so low a symmetry the axes are the conductivity's principal ones, which are found anew at each doping and temperature.", "While one sign of carrier conducts, the coefficient depends on how the relaxation time changes with energy, and not on its length. The second set of values has scattering in proportion to the density of states, which in doped crystals missed measurements by more, nearly always falling short, and sometimes had the wrong sign.", "Doping only moves the Fermi level in the static crystal's bands, which is crude at 10²¹ per cm³. Phonon drag and polarons are left out, and whether the crystal can be so doped or so heated isn't calculated.", "The remaining notes are on the crystal's structure and ground state.", "r²SCAN puts Cu's and Ag's filled d levels too high, so such a compound's gap is typically 0.6 to 1.1 eV too narrow, and can close."], "structure": {"cell": {"a": 6.433, "b": 6.788, "c": 10.397, "alpha": 70.84, "beta": 89.95, "gamma": 89.91}, "sites": [["Ag", "1a", 0, 0, 0], ["Ag", "1a", 0.498, 0.5224, 0.6046], ["Zn", "1a", 0.0013, 0.1942, 0.5921], ["Zn", "1a", 0.4951, 0.9396, 0.7926], ["Zn", "1a", 0.4966, 0.3366, 0.0077], ["Zn", "1a", 0.496, 0.1272, 0.4069], ["Zn", "1a", 0.9893, 0.3921, 0.2111], ["Zn", "1a", 0.9945, 0.8012, 0.4052], ["In", "1a", 0.4966, 0.7371, 0.1987], ["In", "1a", 0.9962, 0.603, 0.803], ["S", "1a", 0.3585, 0.8151, 0.3969], ["S", "1a", 0.3602, 0.1768, 0.5982], ["S", "1a", 0.3605, 0.3867, 0.2072], ["S", "1a", 0.3802, 0.6019, 0.8181], ["S", "1a", 0.3932, 0.0177, 0.9891], ["S", "1a", 0.8579, 0.9498, 0.785], ["S", "1a", 0.8591, 0.3456, 0.0143], ["S", "1a", 0.8622, 0.1266, 0.4004], ["S", "1a", 0.8807, 0.7168, 0.2165], ["S", "1a", 0.8926, 0.5239, 0.596]], "relaxed_in": "r²SCAN", "starting_structure": "a calculated one from the Materials Project"}, "values": {"net_doping_per_cm3": [1e+18, 1e+19, 1e+20, 1e+21], "seebeck_coefficient_microvolt_per_K": {"300 K": [547, 351, 178, 69], "600 K": [667, 470, 278, 115], "900 K": [724, 526, 330, 147]}, "seebeck_coefficient_with_scattering_by_density_of_states_microvolt_per_K": {"300 K": [469, 274, 102, 32], "600 K": [583, 386, 198, 58], "900 K": [648, 451, 256, 85]}, "seebeck_coefficient_by_axis_microvolt_per_K": {"best conducting": {"300 K": [529, 333, 160, 61], "600 K": [648, 451, 260, 104], "900 K": [708, 510, 314, 134]}, "second": {"300 K": [584, 388, 208, 77], "600 K": [696, 498, 303, 127], "900 K": [745, 547, 350, 160]}, "third": {"300 K": [571, 374, 194, 76], "600 K": [681, 484, 290, 121], "900 K": [734, 536, 339, 152]}}, "conductivity_over_relaxation_time_1e18_per_ohm_m_s": {"300 K": [0.022, 0.21, 1.9, 14], "600 K": [0.016, 0.16, 1.5, 12], "900 K": [0.013, 0.13, 1.2, 10]}, "conductivity_over_relaxation_time_by_axis_1e18_per_ohm_m_s": {"best conducting": {"300 K": [0.042, 0.41, 3.3, 20], "600 K": [0.026, 0.26, 2.5, 18], "900 K": [0.019, 0.19, 1.9, 14]}, "second": {"300 K": [0.015, 0.15, 1.4, 15], "600 K": [0.014, 0.14, 1.4, 13], "900 K": [0.013, 0.13, 1.2, 11]}, "third": {"300 K": [0.0085, 0.085, 0.81, 6.8], "600 K": [0.0073, 0.073, 0.72, 6.3], "900 K": [0.0061, 0.061, 0.6, 5.3]}}, "undoped_seebeck_coefficient_microvolt_per_K": {"900 K": -800}, "undoped_seebeck_coefficient_with_scattering_by_density_of_states_microvolt_per_K": {"900 K": -956}, "undoped_seebeck_coefficient_by_axis_microvolt_per_K": {"best conducting": {"900 K": -802}, "second": {"900 K": -706}, "third": {"900 K": -902}}, "undoped_conductivity_over_relaxation_time_1e18_per_ohm_m_s": {"900 K": 0.00013}, "undoped_conductivity_over_relaxation_time_by_axis_1e18_per_ohm_m_s": {"best conducting": {"900 K": 0.00015}, "second": {"900 K": 0.00013}, "third": {"900 K": 0.00012}}, "undoped_carriers_of_each_sign_per_cm3": {"900 K": 1000000000000000.0}, "fermi_level_below_the_valence_band_top_eV": {"300 K": [-0.1, -0.04, 0.03, 0.16], "600 K": [-0.27, -0.15, -0.03, 0.14], "900 K": [-0.47, -0.29, -0.11, 0.11]}, "conductivity_mass_in_electron_masses": {"300 K": [1.3, 1.3, 1.5, 2.0], "600 K": [1.8, 1.8, 1.8, 2.3], "900 K": [2.2, 2.2, 2.3, 2.7]}, "seebeck_mass_in_electron_masses": {"300 K": [1.5, 1.5, 1.7, 2.4], "600 K": [1.9, 1.9, 2.0, 2.1], "900 K": [2.0, 2.0, 2.0, 2.0]}, "highest_power_factor_over_relaxation_time_1e10_W_per_m_K2_s": {"300 K": 7.0, "600 K": 18, "900 K": 23}, "doping_at_that_power_factor_per_cm3": {"300 K": 5e+20, "600 K": 6e+20, "900 K": 7e+20}, "seebeck_coefficient_at_that_power_factor_microvolt_per_K": {"300 K": 93, "600 K": 150, "900 K": 176}, "with_a_coefficient_of_at_least_100_microvolt_per_K": {"highest_power_factor_over_relaxation_time_1e10_W_per_m_K2_s": {"300 K": 7.0}, "doping_at_that_power_factor_per_cm3": {"300 K": 4e+20}, "seebeck_coefficient_at_that_power_factor_microvolt_per_K": {"300 K": 101}}, "gap_of_these_bands_eV": 1.74}, "ground_state": {"method": "r²SCAN", "program": "dft", "energy_above_hull_meV_per_atom": 15, "magnetic_order": "none"}, "notes_on_the_results": {"notes": ["The bands have a gap of 1.74 eV, against a gap of 1.74 eV without spin–orbit coupling.", "Within 0.3 eV of their top, the valence bands have maxima at Γ (one valley), at Γ (one valley, 0.08 eV lower) and at Γ (one valley, 0.14 eV lower).", "The sums count the calculated bands' states within 1.2 eV of the band edges, with BoltzTraP2's limit on the Fermi function's argument (fd._FD_XMAX) set to 60. For the second set, our script finds the mean squared velocity at each energy in bins of 0.005 meV, on up to eight randomly shifted k-meshes.", "BoltzTraP2 interpolated the bands from 632 k-points that symmetry leaves distinct, and misses further points near the edges by about 1 meV. The crystal's lattice planes lie up to 9.8 Å apart, so each k-point near a band edge was put on a line of 12 across the zone, at right angles to those planes. As a check, the sums were repeated with lines of half as many, and with a Fourier series that is smoother from one line to the next, each time with other random shifts. That changes the given tables of Seebeck coefficients and conductivities by 2% or less, with a coefficient's size taken as at least 86 μV/K and at most 500.", "The undoped values hang on the gap, and the coefficient above all on the assumption that electrons and holes have the same relaxation time. At 900 K they hold only for a perfect crystal, since a real one's defects can outnumber so few carriers. At 300 and 600 K so few carriers cross the gap that they aren't given.", "The highest power factor is sought among the dopings of 10¹⁷ to 10²¹ per cm³ that give the coefficient the carriers' own sign, and leave the Fermi level within 0.5 eV of the gap. At 300 K its coefficient is under 100 μV/K in size, so the carriers' own conduction of heat would leave a poor thermoelectric."]}, "run_times": {"this_property": ["r²SCAN+SOC single point with band energies, 4 runs (20 atoms, 24 k-points): from 26 s (bands at 7 k-points) to 1.9 min (bands at 101 k-points) on 16 vCPUs (AMD EPYC), summing to 4.4 min.", "r²SCAN+SOC single point with band energies, 3 runs (20 atoms, 24 k-points, bands at 147 k-points): 3.5 to 7.0 min each on 16 vCPUs (Intel Xeon), summing to 18 min.", "BoltzTraP2, band interpolation and Boltzmann transport, 3 runs (20 atoms, 20 bands): from 40 s to 75 s (both of those: 632 irreducible k-points) on 4 vCPUs (AMD EPYC), summing to 3.1 min.", "BoltzTraP2, band interpolation and search for valleys (20 atoms, 20 bands, 197 irreducible k-points): 12 s on 4 vCPUs (AMD EPYC).", "Together these used 6.1 vCPU-hours."]}}